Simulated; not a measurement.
{"formula": "ZnInGaSe2S2", "space_group": "P1", "property": "band gap under pressure", "method": {"name": "r²SCAN, from cells of slightly less and more volume with the shape and atoms relaxed, at 0 K", "program": "dft", "known_error": "In our tests of r²SCAN on nine mostly stiff crystals without moments, the gap's dE/d ln V was on average 1.0 eV from the measured one and its dE/dP 7 meV per GPa, though a soft crystal's error per GPa can be many times that."}, "notes": ["The remaining notes are on the crystal's structure and ground state.", "The gap in r²SCAN is typically 20 to 30% too narrow, by our tests."], "values": {"gap_slope_with_pressure_meV_per_GPa": 71.6, "gap_slope_with_log_volume_eV": -2.95, "least_direct_gap_slope_with_log_volume_eV": -2.95, "hydrostatic_bulk_modulus_GPa": 41.2}, "structure": {"cell": {"a": 5.618, "b": 5.656, "c": 6.658, "alpha": 114.23, "beta": 114.97, "gamma": 89.98}, "sites": [["Zn", "1a", 0, 0, 0], ["In", "1a", 0.5018, 0.4853, 0.0034], ["Ga", "1a", 0.7405, 0.2395, 0.5017], ["Se", "1a", 0.105, 0.6187, 0.7214], ["Se", "1a", 0.908, 0.8835, 0.2814], ["S", "1a", 0.3744, 0.3546, 0.2646], ["S", "1a", 0.631, 0.1053, 0.7386]], "relaxed_in": "r²SCAN", "starting_structure": "a calculated one from the Open Quantum Materials Database"}, "ground_state": {"method": "r²SCAN", "program": "dft", "energy_above_hull_meV_per_atom": 18, "band_gap_eV": 2.03, "magnetic_order": "none"}, "notes_on_the_results": {"notes": ["With 2% less and more volume (steps of 0.02 in ln V), and the shape and atoms relaxed, the pressure changes by +0.86 and −0.79 GPa, which is a bulk modulus of 41.2 GPa. Each 1% of volume changes a by 0.38%, b by 0.38% and c by 0.26%, and the angles too.", "The r²SCAN gap changes by +57 meV when squeezed and by −61 meV when stretched, so dE/d ln V is −2.95 eV and dE/dP is 71.6 meV per GPa.", "The gap stays direct, so the least direct gap has nearly the same slope."]}, "run_times": {"this_property": ["r²SCAN relaxation in a fixed cell, 9 runs (7 atoms, 280 k-points): from 17 s (3 steps) to 51 s (5 steps) on 16 vCPUs (AMD EPYC), summing to 4.9 min.", "r²SCAN single point with band energies, 3 runs (7 atoms, 4×4×4 k-mesh): from 20 s (bands at 106 k-points) to 26 s (bands at 124 k-points) on 4 vCPUs (AMD EPYC), summing to 67 s.", "Together these used 83 vCPU-minutes."]}}